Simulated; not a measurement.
{"material": "amorphous Al₀.₈Ti₀.₂O₁.₆ on monolayer MoSe₂", "family": "amorphous insulators on monolayer channels", "design": {"channel": "MoSe2", "host": "Al", "guest": "Ti", "share": 0.2, "nitrogen": 0}, "what": "one periodic stack of amorphous Al₀.₈Ti₀.₂O₁.₆ and monolayer MoSe₂, with two interfaces", "formula": "Al44Mo12Ti11H8O92Se24", "method": "A stack is periodic, with one perfect trigonal prismatic sheet of 12 formula units between the two faces of a film of the insulator. The film was melted and quenched alone by the learned potential PET-MAD, with every mass set to 25 u, and four hydrogens on each face, which extra anions balance (two H₂O in an oxide). Restraints kept it within 21 Å, the anions apart, and each hydrogen on an anion near its face. That potential, with D3's dispersion, laid the sheet on the film and set the stack's height. Then r²SCAN+rVV10 relaxed its atoms for up to about eight steps at Γ, and r²SCAN at one other k-point lined up the sheet and the film's middle by the potentials at their atoms. The insulator's edges are medians over 6 cells of the glass alone, which PET-MAD quenched and r²SCAN relaxed. They are from PBE0 with 1/ε∞ of exact exchange, in one snapshot of PET-MAD's zero-point and 300 K vibrations. The sheet is cut from the 2H crystal, as r²SCAN+rVV10 relaxes that. Its edges are the free sheet's in HSE06, each moved as spin–orbit coupling moves r²SCAN's. The code is our DFT code, but for the crystal, the spin–orbit shifts and the glass's ε∞, which are VASP's.", "check_against_measurements": {"summary": "This method failed its check, against 20 barriers for holes by photoemission on MoS₂ and WS₂ of one or more layers. A change of insulator was 1.31 eV off (root mean square), where 0.5 was allowed and predicting no change gives 1.28. The values were 1.0 eV off, and the worst, one each of TiO₂ and ZnO, 2.5 eV. Three changes of channel on silica were 0.95 eV off, against 0.57. Six conduction edges by internal photoemission were from 0.4 eV too low to 1.4 eV too high. These figures are from before hydrogen was tethered to the anions in the melt. The channel's gap, which the barrier for electrons subtracts, is unchecked, as are the density, the permittivity and the bonds.", "properties": {}}, "caveats": ["The barriers rest on the dipoles of the film's faces, which the potential and the assumed amount of hydrogen set, and the standard errors leave that out. The potential feels no long-range field, and nothing keeps a film unpolarised. So a stack's barriers are for the film's middle, between faces whose own can differ by 2 eV. An insulator that is grown on a sheet may meet it quite differently, and its screening of the sheet's gap isn't included.", "A stack has a gap if r²SCAN gives it over 0.3 eV at its one k-point. The others are averaged in, and the mean is unsound if they are the majority.", "By our own rule, a cell is partly crystallised if its cations' strongest Bragg peak is over half a perfect crystal's. Glassy ones have 0.15 to 0.4 of it, and some lie between.", "The hybrid's gaps of these glasses can miss those of real films by about 2 eV either way. Silica's is 9.9 eV against a measured 8.9 (Afanas'ev and Stesmans, 2000).", "The quick quench leaves defects in some films, such as molecules of water, or silicon with under four anions."], "this_stack": {"electron_barrier_ev": 1.338, "hole_barrier_ev": 3.179, "r2scan_gap_at_one_k_point_ev": 1.848}, "mean_of_all_stacks": {"electron_barrier_ev": 1.258, "hole_barrier_ev": 3.256, "percent_with_a_gap": 100.0}, "partly_crystallised": false, "strongest_bragg_peak_of_the_cations": 0.186, "closest_pair_across_without_hydrogen": {"atoms": "Se–O", "angstrom": 2.97}, "hydrogens_on_no_anion": 0, "oxygens_with_two_or_more_hydrogens": 0, "quench_ps": 13.8, "structure_from_learned_potential": {"lattice_angstrom": [[11.46, 0.0, 0.0], [-5.73, 9.924, 0.0], [0.0, 0.0, 27.843]], "sites_fractional": [["Mo", 0.1583, 0.6677, 0.0624], ["Se", 0.8247, 0.335, 0.003], ["Se", 0.8262, 0.3362, 0.1223], ["Mo", 0.3254, 0.0009, 0.0628], ["Se", 0.9915, 0.6682, 0.0032], ["Se", 0.9916, 0.6677, 0.1219], ["Mo", 0.1581, 0.1676, 0.0624], ["Se", 0.8249, 0.8354, 0.003], ["Se", 0.8241, 0.8335, 0.1217], ["Mo", 0.3236, 0.5, 0.0613], ["Se", 0.9913, 0.1675, 0.0031], ["Se", 0.9923, 0.1688, 0.122], ["Mo", 0.4906, 0.8337, 0.0625], ["Se", 0.1572, 0.5013, 0.0024], ["Se", 0.1585, 0.5009, 0.1215], ["Mo", 0.4917, 0.3343, 0.0622], ["Se", 0.1584, 0.0005, 0.0033], ["Se", 0.1583, 0.0011, 0.1219], ["Mo", 0.6575, 0.6672, 0.0618], ["Se", 0.3248, 0.3332, 0.0025], ["Se", 0.3249, 0.3351, 0.1212], ["Mo", 0.8259, 0.002, 0.0629], ["Se", 0.4915, 0.6684, 0.0023], ["Se", 0.4887, 0.6645, 0.1203], ["Mo", 0.6586, 0.1707, 0.063], ["Se", 0.3254, 0.8346, 0.0029], ["Se", 0.3248, 0.8337, 0.1222], ["Mo", 0.8248, 0.5012, 0.0625], ["Se", 0.4916, 0.1674, 0.0031], ["Se", 0.4909, 0.1687, 0.1222], ["Mo", 0.9916, 0.8343, 0.0626], ["Se", 0.6582, 0.501, 0.0025], ["Se", 0.6577, 0.5014, 0.1215], ["Mo", 0.9914, 0.3348, 0.0624], ["Se", 0.6591, 0.0038, 0.0049], ["Se", 0.6577, 0.0024, 0.1215], ["Ti", 0.6077, 0.5197, 0.3097], ["O", 0.7667, 0.967, 0.7531], ["Al", 0.3705, 0.9988, 0.4117], ["O", 0.2674, 0.2729, 0.5249], ["Ti", 0.6591, 0.5442, 0.6951], ["Ti", 0.9168, 0.6756, 0.3626], ["Al", 0.0105, 0.5905, 0.5754], ["O", 0.6849, 0.4876, 0.259], ["O", 0.8207, 0.5741, 0.7065], ["Al", 0.0044, 0.865, 0.7119], ["O", 0.8511, 0.2654, 0.4957], ["Al", 0.453, 0.6104, 0.6279], ["O", 0.27, 0.238, 0.7583], ["O", 0.3933, 0.5136, 0.4567], ["Ti", 0.229, 0.3153, 0.586], ["Ti", 0.7543, 0.8259, 0.6355], ["Al", 0.6713, 0.1462, 0.5781], ["O", 0.6886, 0.3574, 0.4541], ["Ti", 0.2559, 0.3521, 0.4705], ["O", 0.0464, 0.1479, 0.5939], ["O", 0.9944, 0.9672, 0.4288], ["O", 0.4538, 0.8098, 0.2948], ["O", 0.5197, 0.7578, 0.394], ["O", 0.0732, 0.7606, 0.7045], ["O", 0.7095, 0.9257, 0.4472], ["O", 0.3479, 0.8984, 0.5622], ["Ti", 0.8483, 0.9271, 0.3146], ["O", 0.7068, 0.9436, 0.6537], ["O", 0.9918, 0.5659, 0.3468], ["O", 0.1726, 0.6286, 0.5699], ["O", 0.7453, 0.3072, 0.3561], ["O", 0.3993, 0.9787, 0.4695], ["Al", 0.0927, 0.9996, 0.3746], ["O", 0.3275, 0.6104, 0.2341], ["O", 0.3577, 0.5306, 0.6792], ["O", 0.3822, 0.7352, 0.8468], ["O", 0.6209, 0.0862, 0.7201], ["Al", 0.8552, 0.7293, 0.5498], ["Al", 0.8255, 0.0793, 0.8044], ["O", 0.3986, 0.1434, 0.695], ["O", 0.6294, 0.0133, 0.821], ["O", 0.6156, 0.6493, 0.6461], ["Al", 0.9614, 0.2183, 0.6294], ["O", 0.0041, 0.1743, 0.7843], ["O", 0.1033, 0.9848, 0.5227], ["Al", 0.4468, 0.908, 0.5115], ["O", 0.3637, 0.8885, 0.6739], ["O", 0.0691, 0.2755, 0.4465], ["Al", 0.6458, 0.2454, 0.4067], ["Al", 0.9633, 0.571, 0.6842], ["O", 0.5568, 0.4766, 0.8359], ["O", 0.1034, 0.4643, 0.8113], ["O", 0.6718, 0.1076, 0.4259], ["O", 0.1281, 0.786, 0.4936], ["O", 0.9143, 0.3811, 0.269], ["O", 0.4868, 0.3682, 0.3339], ["O", 0.3554, 0.5077, 0.5793], ["Ti", 0.284, 0.6206, 0.802], ["O", 0.9629, 0.8524, 0.3415], ["O", 0.2262, 0.1072, 0.329], ["Al", 0.6281, 0.9501, 0.3945], ["Al", 0.2253, 0.7589, 0.7035], ["O", 0.041, 0.3698, 0.3603], ["Ti", 0.5456, 0.7376, 0.2633], ["O", 0.4954, 0.4227, 0.7324], ["O", 0.742, 0.9732, 0.3459], ["O", 0.0101, 0.7479, 0.5765], ["O", 0.6851, 0.3055, 0.5621], ["Al", 0.9808, 0.0246, 0.5497], ["Al", 0.3303, 0.4183, 0.734], ["O", 0.8883, 0.0493, 0.5053], ["Al", 0.0908, 0.2594, 0.3856], ["O", 0.9264, 0.519, 0.5184], ["O", 0.2568, 0.2785, 0.402], ["O", 0.7072, 0.7667, 0.2873], ["O", 0.1197, 0.0415, 0.6999], ["O", 0.8734, 0.7904, 0.4912], ["O", 0.5451, 0.0605, 0.6224], ["Ti", 0.982, 0.3234, 0.7506], ["O", 0.8148, 0.2266, 0.7874], ["Al", 0.4227, 0.8819, 0.6149], ["Al", 0.2906, 0.4916, 0.2816], ["O", 0.6921, 0.6749, 0.7521], ["O", 0.4469, 0.9269, 0.3752], ["Al", 0.4082, 0.6686, 0.4426], ["Al", 0.7251, 0.4448, 0.6023], ["O", 0.2445, 0.6017, 0.3206], ["Al", 0.4911, 0.0636, 0.6814], ["O", 0.6247, 0.757, 0.8206], ["Al", 0.5616, 0.5929, 0.7963], ["Al", 0.0917, 0.1021, 0.7574], ["Al", 0.0646, 0.8798, 0.4618], ["O", 0.9647, 0.0326, 0.2679], ["O", 0.9545, 0.4427, 0.723], ["O", 0.1964, 0.3219, 0.2857], ["O", 0.146, 0.6107, 0.6696], ["O", 0.9115, 0.1922, 0.6922], ["O", 0.7416, 0.593, 0.3566], ["O", 0.6313, 0.8807, 0.9052], ["Ti", 0.1768, 0.8959, 0.5581], ["Al", 0.7511, 0.0839, 0.4815], ["O", 0.62, 0.029, 0.5282], ["Al", 0.6323, 0.1397, 0.7827], ["Al", 0.3908, 0.7585, 0.3578], ["O", 0.4683, 0.5596, 0.29], ["Al", 0.1198, 0.5442, 0.3785], ["O", 0.967, 0.7033, 0.4245], ["O", 0.4601, 0.1727, 0.3946], ["O", 0.9701, 0.9143, 0.7682], ["O", 0.529, 0.208, 0.7836], ["Al", 0.2543, 0.1106, 0.6581], ["O", 0.1956, 0.9538, 0.4098], ["Al", 0.5592, 0.8499, 0.8484], ["O", 0.4521, 0.7515, 0.6059], ["Al", 0.0193, 0.3753, 0.4788], ["O", 0.387, 0.5439, 0.781], ["O", 0.4018, 0.7322, 0.5009], ["Al", 0.3631, 0.2345, 0.3659], ["O", 0.1977, 0.791, 0.2539], ["O", 0.1145, 0.3728, 0.6245], ["O", 0.8712, 0.8259, 0.674], ["O", 0.6208, 0.4115, 0.6514], ["Al", 0.2854, 0.713, 0.2673], ["O", 0.8507, 0.8696, 0.5775], ["O", 0.159, 0.3869, 0.7254], ["Al", 0.0189, 0.6276, 0.4692], ["O", 0.1754, 0.4445, 0.5107], ["Al", 0.432, 0.2489, 0.7481], ["Al", 0.8498, 0.9163, 0.4635], ["O", 0.611, 0.8226, 0.2069], ["O", 0.8255, 0.1895, 0.5983], ["Al", 0.899, 0.3812, 0.3307], ["O", 0.0209, 0.1092, 0.3535], ["O", 0.7364, 0.5719, 0.5659], ["O", 0.8998, 0.5065, 0.6236], ["Al", 0.7684, 0.3636, 0.5054], ["O", 0.2152, 0.9922, 0.6125], ["Al", 0.1854, 0.4834, 0.6722], ["O", 0.2737, 0.6609, 0.4061], ["O", 0.2991, 0.2677, 0.6326], ["O", 0.2744, 0.7232, 0.7574], ["Al", 0.1149, 0.1529, 0.2966], ["O", 0.8493, 0.9644, 0.8404], ["Al", 0.7507, 0.0482, 0.703], ["Al", 0.7827, 0.8375, 0.7833], ["O", 0.0391, 0.5054, 0.4389], ["Al", 0.2911, 0.5989, 0.5443], ["H", 0.7221, 0.4283, 0.2571], ["H", 0.8996, 0.302, 0.2522], ["H", 0.2254, 0.8807, 0.2645], ["H", 0.6988, 0.8422, 0.1957], ["H", 0.0905, 0.4077, 0.8387], ["H", 0.794, 0.928, 0.8692], ["H", 0.5854, 0.4132, 0.8284], ["H", 0.6393, 0.9567, 0.9225]]}, "structure_after_r2scan": {"lattice_angstrom": [[11.46, 0.0, 0.0], [-5.73, 9.924, 0.0], [0.0, 0.0, 27.843]], "sites_fractional": [["Mo", 0.1354, 0.6933, 0.0603], ["Se", 0.8017, 0.3607, 0.0008], ["Se", 0.8027, 0.3614, 0.1204], ["Mo", 0.3028, 0.0271, 0.0605], ["Se", 0.9689, 0.6935, 0.0006], ["Se", 0.9694, 0.6936, 0.1202], ["Mo", 0.1356, 0.1934, 0.0603], ["Se", 0.8032, 0.8606, 0.0006], ["Se", 0.8033, 0.8601, 0.1189], ["Mo", 0.3011, 0.526, 0.0596], ["Se", 0.969, 0.1938, 0.0006], ["Se", 0.9692, 0.194, 0.1201], ["Mo", 0.4684, 0.8592, 0.0602], ["Se", 0.1343, 0.5266, 0.0003], ["Se", 0.1355, 0.5266, 0.1199], ["Mo", 0.4688, 0.3605, 0.0603], ["Se", 0.1365, 0.027, 0.0006], ["Se", 0.1361, 0.0272, 0.1201], ["Mo", 0.6346, 0.6932, 0.0597], ["Se", 0.3021, 0.3594, 0.0003], ["Se", 0.3019, 0.3607, 0.1199], ["Mo", 0.8029, 0.0277, 0.0603], ["Se", 0.468, 0.6929, 0.9998], ["Se", 0.4663, 0.6908, 0.1189], ["Mo", 0.6356, 0.195, 0.0609], ["Se", 0.3023, 0.8603, 0.0007], ["Se", 0.3024, 0.8594, 0.1201], ["Mo", 0.8022, 0.5276, 0.0605], ["Se", 0.469, 0.1939, 0.0009], ["Se", 0.4687, 0.1944, 0.1204], ["Mo", 0.9703, 0.8603, 0.0602], ["Se", 0.6354, 0.5267, 0.0004], ["Se", 0.6351, 0.5278, 0.12], ["Mo", 0.9684, 0.3602, 0.0603], ["Se", 0.6356, 0.029, 0.0019], ["Se", 0.6353, 0.0268, 0.12], ["Ti", 0.6173, 0.515, 0.3099], ["O", 0.7715, 0.9616, 0.754], ["Al", 0.3763, 0.9912, 0.4119], ["O", 0.2702, 0.2653, 0.5259], ["Ti", 0.666, 0.5386, 0.6963], ["Ti", 0.923, 0.6696, 0.3622], ["Al", 0.0163, 0.5854, 0.5755], ["O", 0.7036, 0.4841, 0.2625], ["O", 0.8276, 0.5677, 0.7079], ["Al", 0.0095, 0.8584, 0.7123], ["O", 0.8564, 0.2597, 0.496], ["Al", 0.4587, 0.6046, 0.629], ["O", 0.2744, 0.2315, 0.7581], ["O", 0.3963, 0.5051, 0.4572], ["Ti", 0.2341, 0.3094, 0.5866], ["Ti", 0.7598, 0.8187, 0.6355], ["Al", 0.6776, 0.1409, 0.5788], ["O", 0.6895, 0.3491, 0.4554], ["Ti", 0.2607, 0.343, 0.4706], ["O", 0.0518, 0.142, 0.5942], ["O", 0.9996, 0.9609, 0.4287], ["O", 0.4603, 0.8006, 0.2957], ["O", 0.5263, 0.7491, 0.3943], ["O", 0.079, 0.7543, 0.7055], ["O", 0.7133, 0.918, 0.4483], ["O", 0.3539, 0.891, 0.5625], ["Ti", 0.8523, 0.9187, 0.3149], ["O", 0.7144, 0.9372, 0.6543], ["O", 0.9993, 0.5598, 0.3474], ["O", 0.1778, 0.6217, 0.5701], ["O", 0.7511, 0.3031, 0.3579], ["O", 0.4052, 0.9711, 0.4697], ["Al", 0.0989, 0.993, 0.3746], ["O", 0.332, 0.604, 0.2344], ["O", 0.3629, 0.5228, 0.68], ["O", 0.3862, 0.7278, 0.847], ["O", 0.6276, 0.0808, 0.7205], ["Al", 0.8606, 0.7234, 0.55], ["Al", 0.8306, 0.0742, 0.8054], ["O", 0.4028, 0.1361, 0.695], ["O", 0.6346, 0.0074, 0.8216], ["O", 0.6209, 0.6422, 0.6472], ["Al", 0.9673, 0.2117, 0.6304], ["O", 0.0077, 0.1676, 0.7838], ["O", 0.109, 0.9787, 0.5224], ["Al", 0.4527, 0.901, 0.5119], ["O", 0.3689, 0.8833, 0.6741], ["O", 0.0752, 0.2693, 0.4465], ["Al", 0.6505, 0.2387, 0.4077], ["Al", 0.9689, 0.5637, 0.6845], ["O", 0.5749, 0.4786, 0.8375], ["O", 0.1043, 0.4635, 0.8103], ["O", 0.678, 0.1014, 0.4266], ["O", 0.133, 0.7792, 0.4937], ["O", 0.9082, 0.3796, 0.2695], ["O", 0.4942, 0.3651, 0.3353], ["O", 0.3606, 0.5025, 0.58], ["Ti", 0.2899, 0.6131, 0.8022], ["O", 0.969, 0.8459, 0.3415], ["O", 0.2319, 0.1012, 0.3292], ["Al", 0.6332, 0.9431, 0.3952], ["Al", 0.2315, 0.753, 0.7041], ["O", 0.0445, 0.3615, 0.3604], ["Ti", 0.5518, 0.7301, 0.2626], ["O", 0.5017, 0.4157, 0.7334], ["O", 0.7476, 0.9665, 0.3466], ["O", 0.0158, 0.7427, 0.5765], ["O", 0.6918, 0.3003, 0.5629], ["Al", 0.9873, 0.019, 0.5498], ["Al", 0.3373, 0.4127, 0.7351], ["O", 0.8952, 0.0441, 0.5053], ["Al", 0.0954, 0.2515, 0.3856], ["O", 0.9306, 0.5147, 0.5184], ["O", 0.2611, 0.2694, 0.4021], ["O", 0.7104, 0.7559, 0.2895], ["O", 0.1242, 0.0348, 0.6997], ["O", 0.8784, 0.7837, 0.4913], ["O", 0.5509, 0.0548, 0.6229], ["Ti", 0.9888, 0.3188, 0.7525], ["O", 0.82, 0.2222, 0.7887], ["Al", 0.4289, 0.8761, 0.6154], ["Al", 0.299, 0.4825, 0.2802], ["O", 0.6973, 0.6706, 0.7526], ["O", 0.4545, 0.9191, 0.3763], ["Al", 0.4145, 0.6615, 0.4429], ["Al", 0.7302, 0.4397, 0.6029], ["O", 0.2527, 0.5897, 0.3217], ["Al", 0.4971, 0.0578, 0.6819], ["O", 0.6307, 0.7524, 0.8216], ["Al", 0.569, 0.5886, 0.7975], ["Al", 0.0957, 0.0962, 0.757], ["Al", 0.07, 0.8732, 0.4614], ["O", 0.9685, 0.0231, 0.2684], ["O", 0.9555, 0.4295, 0.7208], ["O", 0.202, 0.3133, 0.2851], ["O", 0.1512, 0.6042, 0.6705], ["O", 0.9198, 0.1837, 0.6929], ["O", 0.7481, 0.589, 0.3584], ["O", 0.6359, 0.8762, 0.9063], ["Ti", 0.183, 0.8901, 0.5577], ["Al", 0.7567, 0.0776, 0.4819], ["O", 0.6261, 0.0233, 0.5289], ["Al", 0.6369, 0.1333, 0.7834], ["Al", 0.3982, 0.7507, 0.3582], ["O", 0.4771, 0.5487, 0.2859], ["Al", 0.1269, 0.5367, 0.3785], ["O", 0.9733, 0.6977, 0.4243], ["O", 0.4656, 0.1648, 0.3947], ["O", 0.9748, 0.9087, 0.7683], ["O", 0.532, 0.2001, 0.784], ["Al", 0.259, 0.1038, 0.6579], ["O", 0.2016, 0.9471, 0.4101], ["Al", 0.5638, 0.8442, 0.8496], ["O", 0.4618, 0.7479, 0.6074], ["Al", 0.0246, 0.368, 0.4789], ["O", 0.3946, 0.5373, 0.7822], ["O", 0.4073, 0.7245, 0.5015], ["Al", 0.3696, 0.2278, 0.3658], ["O", 0.1948, 0.7775, 0.2684], ["O", 0.1202, 0.3661, 0.626], ["O", 0.8771, 0.8176, 0.6738], ["O", 0.6272, 0.4061, 0.6524], ["Al", 0.2899, 0.703, 0.2693], ["O", 0.8575, 0.8644, 0.5776], ["O", 0.167, 0.3862, 0.7282], ["Al", 0.0244, 0.621, 0.4688], ["O", 0.1792, 0.4358, 0.5113], ["Al", 0.4359, 0.241, 0.748], ["Al", 0.8551, 0.9097, 0.4636], ["O", 0.6165, 0.8235, 0.2082], ["O", 0.8315, 0.1845, 0.5994], ["Al", 0.9034, 0.3757, 0.3315], ["O", 0.026, 0.1017, 0.3534], ["O", 0.7407, 0.5677, 0.5673], ["O", 0.9053, 0.5026, 0.6237], ["Al", 0.7732, 0.3577, 0.5059], ["O", 0.2199, 0.9862, 0.6121], ["Al", 0.1906, 0.4769, 0.6737], ["O", 0.2797, 0.6545, 0.4067], ["O", 0.3045, 0.2618, 0.6332], ["O", 0.2857, 0.718, 0.7569], ["Al", 0.1195, 0.1446, 0.2963], ["O", 0.8552, 0.9596, 0.841], ["Al", 0.7576, 0.0423, 0.7035], ["Al", 0.7884, 0.8329, 0.7842], ["O", 0.0452, 0.4985, 0.4392], ["Al", 0.2948, 0.5903, 0.5442], ["H", 0.7495, 0.4319, 0.2605], ["H", 0.886, 0.3021, 0.2502], ["H", 0.2224, 0.8658, 0.2564], ["H", 0.6987, 0.8435, 0.1914], ["H", 0.0524, 0.4516, 0.8391], ["H", 0.8013, 0.9228, 0.8701], ["H", 0.5869, 0.4041, 0.8294], ["H", 0.6448, 0.9524, 0.9239]]}, "definitions": "The barrier for holes is the channel's valence edge less the insulator's, and that for electrons is the insulator's conduction edge less the channel's. By our own rule, the glass's valence edge passes over one filled level for every 20 anions, which in oxides usually puts it 0.2 to 0.7 eV under the highest, and with nitrogen can put it further. Its conduction edge passes over up to as many empty levels that are spread over fewer than ten atoms.", "run_times": ["r²SCAN and HSE06 on the channel in our DFT code, 2 runs (3 to 12 atoms): 10 to 58 s each on 16 vCPUs (AMD EPYC).", "melt, quench and vibrations of the glass with PET-MAD, 6 runs (117 atoms): 1,139 to 1,204 s each on 4 vCPUs (Intel Xeon).", "r²SCAN relaxation of the glass in our DFT code, 6 runs (117 atoms): 172 to 680 s each on 16 vCPUs (AMD EPYC, Intel Xeon).", "levels of the glass in our DFT code, once with HSE06 and twice with dielectric-dependent PBE0, 6 runs (117 atoms): 210 to 465 s each on 16 vCPUs (AMD EPYC).", "melt and quench of the film with PET-MAD, 16 runs (155 atoms): 1,010 to 2,825 s each on 4 vCPUs (AMD EPYC, Intel Xeon).", "relaxation of the sheet on the film with PET-MAD and D3, 16 runs (191 atoms): 685 to 983 s each on 4 vCPUs (AMD EPYC).", "r²SCAN+rVV10 relaxation of the stack in our DFT code, 16 runs (191 atoms): 87 to 249 s each on 16 vCPUs (AMD EPYC, Intel Xeon)."]}